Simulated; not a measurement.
{"fragment": "CN", "formula": "CN", "face": "β-Mo₂N(001)", "about": "Part of a network of reactions for the thermal atomic layer deposition of Mo2N on itself. The slab was cut from the crystal at rev-vdW-DF2's lattice (a = 4.244, c = 7.987 Å), and is 10.3 Å thick, with its lowest 67% of atoms held and Mo and N outermost. In rev-vdW-DF2 it had the lowest surface energy of 12 endings with the film's own formula, of 8 low-index faces that aren't polar, each in its smallest cell. In rev-vdW-DF2's tests of this slab with Cl, CO and an adatom, a finer k-mesh than the energies' moved an energy of adsorption by up to 0.03 eV (1.3%), a wider cell (where the site was the same) by 0.01 eV (0.4%), and more held layers by 0.01 eV (0.6%), where the percentages are of those energies' mean size. In rev-vdW-DF2 3.5% of the bulk crystal's phonon modes are imaginary, down to 125i cm⁻¹, so it may distort, though this slab didn't. By that functional's static energies this ending would take up more N wherever the film is stable, so a lone fragment here binds to a face that would probably be partly covered. Vibrations are taken on a rigid slab, so by the reduced mass the stretch of a bond to one of its N, other than H's, can be a quarter or more too low. The film is taken to be this form of the crystal, though it may grow in another, or be amorphous.", "method": "Plane-wave PAW DFT. rev-vdW-DF2 made the structures and vibrations, from starts that learned potentials proposed, and r²SCAN+rVV10, optB88-vdW and RPBE are single points on those structures. optB88-vdW is close kin to rev-vdW-DF2, so their agreement shows little, and RPBE has no dispersion, so it binds large fragments too weakly. A star marks what is adsorbed. Each fragment is alone in its cell on a clean face, where a film that grows is crowded and rough. Energies are electronic, with no zero-point energy unless they say so. The slab is Mo72N36, with its lowest 72 atoms held, in a cell of 1.08 nm² by 25 Å, with a dipole correction. Its k-mesh is 2×2 shifted for structures and 3×3 shifted for energies, which are extrapolated from a Gaussian smearing of 0.2 eV. Each energy had a search for lower electronic states. rev-vdW-DF2's also tested for a magnet, and the other methods have spin only where it found one. Free molecules and solids were relaxed in rev-vdW-DF2 too, in cells and meshes of their own, and each method has one cutoff for them and the slab. Atoms count as bonded within 1.22 times the sum of their covalent radii plus 0.1 Å, and hollows of different stacking aren't told apart. Wavenumbers are with the slab held still, so by the reduced mass the stretch of a bond to one of its atoms is too low, by up to about half where that atom is much the lighter.", "search": "The learned potential PET-MAD relaxed 40 starts, which were made by docking it at random sites. It then tried 16 changes to the lowest. Another learned potential relaxed 48 more starts. DFT relaxed 2 of the proposed structures.", "known_errors": ["Against 9 binding energies of H, O and small molecules on Ru, Rh and Ir, derived from measurements, the mean absolute error was 0.33 eV (29% of the mean size) in rev-vdW-DF2, 0.49 (43%) in r²SCAN+rVV10, 0.33 (29%) in optB88-vdW and 0.29 (25%) in RPBE. In rev-vdW-DF2, all of them were too strong. RPBE's error is mostly that of NH₃ and two alkanes, which it binds too weakly or not at all. In rev-vdW-DF2, 7 differences between them of over 0.2 eV (0.61 on average) were 25% off, and 100% had the right sign. So rev-vdW-DF2 missed our pass mark (0.2 eV and 25%, with differences under 50% off and 85% right in sign). Trends between faces are barely tested. No measured case had a halogen, a precursor or a large ligand, or was on Mo or a compound.", "A random 75 early fragments were searched again, about three times as hard and from another seed. In rev-vdW-DF2 that found a state over 0.1 eV lower (3% of a mean formation energy) in 6 of them, by at most 0.8 eV. The larger ones among them had had about 50 to 65 starts on PET-MAD, where later ones have 112."], "formation_energy_eV": {"reaction": "CH4(g) + NH3(g) → CN* + 3.5 H2(g)", "rev-vdW-DF2": 1.07, "r²SCAN+rVV10": 1.3, "optB88-vdW": 1.07, "RPBE": 1.82, "range": "0.75 eV, 57% of their mean size (0.23 eV without RPBE)", "signs": "agree"}, "in_rev-vdW-DF2": {"bonded": "C to 4 Mo; N to 2 Mo", "bonds_to_the_slab_Å": {"C1–Mo(s)": [2.16, 2.17, 2.4, 2.42], "N2–Mo(s)": [2.14, 2.16]}, "own_bonds_Å": {"C1–N2": 1.29}, "bader_charge_e": -1.25, "bader_charges_e": {"C1": -0.06, "N2": -1.19}, "work_function_eV": {"clean": 4.15, "with_it": 4.45}, "d_band_centre_of_the_bonded_atoms_when_clean_eV": -0.3, "largest_move_of_a_slab_atom_Å": 0.19, "wavenumbers_cm-1": "257 315 336 389 425 1359", "structure_Å": "C1 0.00 0.00 0.78; N2 1.18 0.00 1.31; Mo(s) 1.68 1.40 -0.26; Mo(s) -1.28 -1.41 -0.25; Mo(s) 1.64 -1.45 -0.20; Mo(s) -1.26 1.42 -0.25"}, "run_times": ["a search for a fragment's poses with the learned potential PET-MAD (110 atoms): 206 s on 16 vCPUs (AMD EPYC).", "relaxations with a learned potential, and not DFT (110 atoms): 7 s on one shared H100.", "rev-vdW-DF2 relaxation of a slab, 3 runs (108 to 110 atoms): 56 to 314 s each on 16 vCPUs (AMD EPYC, Intel Xeon).", "rev-vdW-DF2 single point on a slab, with a search for lower electronic states, 3 runs (108 to 110 atoms): 35 to 516 s each on 16 vCPUs (AMD EPYC, Intel Xeon).", "r²SCAN+rVV10 single point on a slab, with a search for lower electronic states, 2 runs (108 to 110 atoms): 227 to 332 s each on 16 vCPUs (AMD EPYC, Intel Xeon).", "optB88-vdW single point on a slab, with a search for lower electronic states, 2 runs (108 to 110 atoms): 160 to 247 s each on 16 vCPUs (Intel Xeon).", "RPBE single point on a slab, with a search for lower electronic states, 2 runs (108 to 110 atoms): 136 to 180 s each on 16 vCPUs (Intel Xeon).", "rev-vdW-DF2 force constants of an adsorbate by finite differences in the DFT code (110 atoms): 329 s on 16 vCPUs (AMD EPYC)."]}